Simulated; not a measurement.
{"material": "amorphous Si₁₇Te₈₃", "nominal_atomic_percent": {"Si": 17.0, "Te": 83.0}, "how_its_cells_were_made": "A learned potential (a NEP) cooled 6 melts of about 100 atoms (starting temperature 1200 K) at 0.7 K/ps, under 0.3 GPa, and another, PET-MAD, annealed them. VASP, in r²SCAN+rVV10 without spin, then relaxed each glass's atoms and volume at 0 K. The melts were cooled under a load, which was chosen to bring six trial glasses near their measured densities. So fast a quench leaves more disorder than a real glass has, and the composition may really crystallise or unmix.", "cell": "Number 3 of 6. One cell's values scatter about the glass's.", "atoms_in_the_cell": {"Si": 17, "Te": 83}, "structure": {"method": "A learned potential's quench, last relaxed in r²SCAN+rVV10 by our DFT code.", "cubic_cell_side_angstrom": 15.423, "positions_angstrom": {"Si": [[13.88, 7.45, 1.26], [13.55, 12.04, 12.03], [4.15, 14.65, 14.82], [0.55, 11.47, 4.06], [4.18, 11.35, 8.32], [8.96, 5.76, 2.53], [0.83, 15.09, 3.43], [12.17, 5.68, 4.0], [5.2, 7.86, 9.09], [0.3, 10.34, 7.03], [11.78, 10.56, 7.52], [12.9, 8.51, 12.85], [6.53, 7.34, 0.48], [7.01, 1.31, 14.0], [8.95, 11.43, 5.8], [10.16, 2.2, 13.01], [5.07, 8.18, 12.59]], "Te": [[11.66, 10.37, 11.68], [7.56, 7.8, 12.15], [5.49, 13.87, 6.06], [4.63, 11.13, 5.84], [12.04, 8.4, 15.25], [2.37, 3.66, 11.4], [2.76, 1.84, 9.09], [12.35, 0.85, 3.47], [12.34, 0.46, 7.72], [14.32, 4.96, 0.93], [7.17, 1.07, 7.05], [3.72, 8.11, 7.01], [4.35, 14.76, 12.3], [1.13, 14.94, 12.26], [6.36, 8.46, 2.74], [10.86, 14.97, 5.49], [7.18, 14.61, 12.66], [12.62, 2.56, 13.25], [8.96, 4.41, 12.5], [1.14, 9.18, 4.92], [9.97, 9.12, 8.57], [12.84, 14.01, 13.45], [10.47, 6.12, 5.89], [14.67, 11.01, 1.93], [7.35, 4.98, 0.78], [14.02, 14.3, 2.49], [5.41, 15.39, 3.44], [5.28, 6.45, 5.39], [1.69, 14.41, 15.36], [4.54, 4.42, 7.25], [13.76, 9.03, 7.97], [2.25, 3.33, 4.18], [11.34, 3.0, 7.01], [0.59, 0.14, 9.52], [7.11, 3.72, 8.08], [11.32, 11.02, 5.08], [8.03, 0.63, 4.34], [1.82, 1.28, 1.74], [12.43, 6.07, 9.62], [5.09, 1.41, 0.24], [11.66, 6.42, 12.31], [15.34, 8.48, 12.26], [10.49, 3.94, 9.51], [11.67, 12.82, 8.78], [12.68, 8.07, 3.41], [7.58, 11.94, 3.71], [1.93, 10.39, 9.03], [9.15, 13.77, 2.35], [7.99, 8.95, 14.65], [15.08, 4.98, 10.6], [0.62, 0.91, 5.6], [6.44, 3.3, 12.52], [14.33, 4.44, 4.49], [0.81, 6.1, 8.38], [9.32, 12.4, 15.34], [2.79, 14.89, 7.03], [3.65, 6.97, 10.86], [3.66, 10.86, 15.36], [11.12, 4.52, 2.02], [7.34, 6.63, 9.03], [1.57, 5.27, 0.34], [4.36, 6.98, 14.69], [0.66, 8.7, 1.17], [14.38, 12.71, 9.76], [0.91, 2.12, 13.17], [14.81, 12.49, 6.07], [2.97, 5.71, 2.73], [5.49, 12.8, 0.51], [4.74, 13.69, 9.01], [15.4, 11.01, 13.4], [8.38, 4.73, 4.75], [12.75, 1.04, 10.83], [9.18, 8.28, 2.78], [9.2, 1.48, 15.23], [8.01, 9.24, 6.61], [14.12, 4.36, 7.25], [9.96, 0.53, 11.1], [4.39, 10.63, 12.65], [8.84, 13.2, 7.55], [12.02, 12.18, 15.35], [5.91, 10.23, 9.76], [2.41, 13.1, 3.46], [4.72, 2.28, 5.13]]}}, "density": {"method": "The volume that VASP's r²SCAN+rVV10 gave after the learned potential's quench.", "known_error": "It was about 4% under the measured density in 32 chalcogenide glasses and films.", "g_per_cm3": 5.01}, "thermal_conductivity": {"method": "Calculated by the harmonic theory of Allen and Feldman, in r²SCAN+rVV10 without spin, by our plane-wave PAW DFT code. That relaxed the cell's atoms again at its volume, to 0.003 eV/Å, and found its force constants by perturbation theory, at 300 eV and Γ. They were interpolated to 4×4×4 wavevectors, with the long-ranged forces of the Born charges. A mode's diffusivity sums its couplings to the others by the heat flux, and we gave that sum's delta function a Gaussian's standard deviation of 0.29 meV, which is four spacings of the lower half of the modes. The modes have Bose–Einstein statistics, and the structure is frozen at every temperature. Anharmonicity, the long free paths of sound waves, any electrons' heat and a film's interfaces are left out.", "known_error": "It usually reads low, and it failed its check on changes. For about 35 chalcogenide glasses and films at room temperature, it gave a median of about 0.75 of the measured value, and 0.6 to 1.15 for eight in ten. Most bulk selenides read about 0.7, as did Ge₂Sb₂Te₅, the best-measured film, while one laboratory's films and two Te-rich glasses mostly read high. It followed the changes among bulk Ge–Ga–Se glasses, but among like tellurides it did worse than assuming none. Other temperatures are unchecked, and many such glasses soften or crystallise below 600 K.", "at_300_k_w_per_m_k": 0.123, "along_x_y_and_z_at_300_k_w_per_m_k": [0.116, 0.118, 0.134], "by_temperature_w_per_m_k": {"100 K": 0.115, "150 K": 0.119, "200 K": 0.121, "250 K": 0.122, "300 K": 0.123, "400 K": 0.123, "500 K": 0.124, "600 K": 0.124}}, "dielectric_response": {"method": "Perturbation theory in r²SCAN+rVV10 by our DFT code, on one shifted k-point, with the ions' part from the harmonic modes at Γ. One soft mode can dominate that part in a cell.", "known_error": "These weren't checked against measurements, and defect levels in a quenched cell's gap can inflate them. In 99 chalcogenide cells the electronic constant was a median 6% above that of a method in VASP, and the static one 9%. In this cell, the program warned that the k-points may be too few for this response.", "electronic_dielectric_constant": 13.5, "static_dielectric_constant": 26.3, "mean_born_charges_e": {"Si": 2.01, "Te": -0.41}}, "run_times": ["r²SCAN+rVV10 relaxation, perturbation theory with a field and Allen–Feldman sums in our DFT code (100 atoms): 3,362 s on 16 vCPUs (AMD EPYC)."]}